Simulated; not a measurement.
{"formula": "C3H4BrN3O3Pb", "space_group": "Pna2_1", "property": "refractive index and optical absorption", "method": {"name": "r²SCAN+rVV10 by independent particles, moved to HSE06's gap, without excitons, local fields, phonons or spin–orbit coupling", "program": "dft", "known_error": "In our tests on 54 crystals with direct gaps over 1.2 eV, it missed the refractive index measured below the gap by 3% on average, while Abbe numbers were about a quarter too high, and absorption near the edge was often only half the measured."}, "notes": ["If p, d or f levels of Pb form a band edge, spin–orbit coupling mixes them, which can brighten a weak or forbidden transition, though not one that parity forbids, and can shrink the spread between polarisations.", "In our tests on five halides of Tl or Pb, HSE06's gap with the coupling was 0.4 to 1.0 eV narrower than the measured one.", "Coordinates of k are in the reciprocal axes of the conventional cell.", "The remaining notes are on the crystal's structure and ground state.", "The gap in r²SCAN+rVV10 is typically 20 to 30% too narrow, by our tests."], "caution": "Some of these results are doubtful; see the notes after them.", "structure": {"cell": {"a": 8.482, "b": 14.982, "c": 5.764}, "sites": [["Pb", "4a", 0.1961, 0.0788, 0], ["C", "4a", 0.0163, 0.2842, 0.0994], ["C", "4a", 0.0476, 0.7454, 0.3719], ["C", "4a", 0.098, 0.824, 0.0791], ["O", "4a", 0.0414, 0.6458, 0.6836], ["O", "4a", 0.0763, 0.4605, 0.5234], ["O", "4a", 0.1198, 0.2351, 0.1909], ["N", "4a", 0.0047, 0.8213, 0.263], ["N", "4a", 0.1609, 0.7014, 0.2633], ["N", "4a", 0.1924, 0.7527, 0.0785], ["H", "4a", 0.0438, 0.4177, 0.4036], ["H", "4a", -0.0213, 0.489, 0.5698], ["H", "4a", 0.1, 0.8744, 0.945], ["H", "4a", 0.2241, 0.2374, 0.4539], ["Br", "4a", 0.1771, -0.0114, 0.5446]], "relaxed_in": "r²SCAN+rVV10", "starting_structure": "a measured one from the Crystallography Open Database"}, "values": {"refractive_index_at_long_wavelengths": 1.86, "electronic_permittivity": 3.47, "refractive_index_at_589_nm": 1.91, "refractive_index_at_589_nm_by_polarisation": {"along a": 1.87, "along b": 1.89, "along c": 1.96}, "birefringence_at_long_wavelengths": 0.081, "birefringence_at_589_nm": 0.091, "abbe_number": 28, "onset_of_direct_absorption_at_1_per_μm_eV": 4.33, "onset_above_band_gap_eV": 0.02, "onset_of_direct_absorption_at_10_per_μm_eV": 5.61, "direct_absorption_at_589_nm_per_μm": 0, "efficiency_of_an_ideal_solar_cell_0.5_μm_thick_by_direct_absorption_percent": 0.0}, "ground_state": {"method": "r²SCAN+rVV10", "program": "dft", "energy_above_hull_meV_per_atom": 138, "magnetic_order": "none"}, "notes_on_the_results": {"notes": ["Every transition is moved up by 0.87 eV, which makes the least direct gap 4.30 eV, as in HSE06. That is also its band gap.", "The transition across r²SCAN+rVV10's least direct gap, at a point near k = (0, 0, 0.48), is weak: its Kane energy 2|p|²/m is 0.10 eV, as a mean over polarisations (0.00 along a, 0.31 along b and 0.00 along c). Several states lie at each end, and the Kane energy is summed over those at one end. The first transition at that point whose mean Kane energy is 1 eV or more lies 1.58 eV higher.", "Some polarisation reaches 1 per μm at 4.30 eV, and at 4.45 eV all of them do, a spread of 0.14 eV. By axis, it is first reached at 4.45 eV along a, 4.30 eV along b and 4.44 eV along c.", "Up to 11 eV, the mean ε₂, smoothed by 0.1 eV, has 5 peaks, of which the lowest in energy and the most prominent are 0.47 at 4.7 eV, 5.0 at 5.9 eV, 6.2 at 6.6 eV and 2.7 at 10.1 eV.", "Spin–orbit coupling, which is left out, narrows the least direct gap by 0.09 eV, and may move the onsets by as much.", "The onsets share the error of HSE06's gap. In our tests on crystals other than halides to which it gave 4 to 6 eV, HSE06 missed 14 measured band gaps by 0.4 eV on average, nearly always too narrow, and 28 edges of absorption by as much, either way."]}, "run_times": {"this_property": ["HSE06 single point with band energies (60 atoms, 8 k-points, bands at 5 k-points): 39 s on 32 vCPUs (AMD EPYC).", "r²SCAN+rVV10 single point with independent-particle optics (60 atoms, 24 k-points, 12-point k-mesh for the optics, 304 bands, k·p interpolation between the k-points): 65 s on 16 vCPUs (AMD EPYC).", "r²SCAN+rVV10 single point with independent-particle optics (60 atoms, 24 k-points, 1 k-point for the optics, 89 empty bands): 51 s on 16 vCPUs (AMD EPYC).", "Together these used 52 vCPU-minutes."]}}